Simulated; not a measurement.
{"what": "The least recoil energy that knocks O off a surface, as in sputtering and in the ion step of plasma atomic layer etching", "surface": "amorphous SiO₂ with 2.1 OSiMe₃ and 2.1 OH per nm²", "kick": "It's given to the O atom, along the outward normal.", "series": "Other records change the material, its ending, the modifier, its coverage, the kicked atoms or the angle.", "method": "Born–Oppenheimer molecular dynamics in plane-wave PAW DFT, with r²SCAN in VASP, a cutoff of 400 eV and no dipole correction. It has Γ alone, Gaussian smearing of 0.08 eV, whose free energy it follows, and the PAW files C, H, O and Si.", "search": "The kicked atoms are given one common velocity, and the rest start still, at 0 K. Velocity Verlet moves them on VASP's forces, with no thermostat and a time step that keeps each move under about 0.1 Å. As bonds stretch, the electrons are solved again from spin-polarised starts, and a lower state is taken. A trial near the threshold then goes back to about where that state became the lower. The energy that it still gains is added to the outward motion of the kicked atoms and their ligands. A trial ends once the leading atom has turned back, or has come clear, with whatever it carries, by 2.5 Å more than the covalent radii's sum and at least 4 Å, or by 0.8 Å less once it's over the whole slab and pulled by under 0.2 eV/Å. One that does neither in 1.6 ps or 700 steps, or that nears the slab's next image, counts as not leaving. One that is clear counts as leaving if it has energy to spare. That is its kinetic energy along the normal, less the binding that remains and the numerical drift of the total energy, of which a hot molecule, or one with atoms that weren't kicked, is charged only its rise's share. The binding comes from the slab and the fragment calculated apart, each neutral and as it stands. Kicks are tried until one that takes it off and one that doesn't lie within 6%. That assumes that a stronger kick never does less, which can fail where the atom runs into others or can take them with it. Where that seemed likely, a weaker kick was tried too.", "limits": "This is one site and one direction, and counts only the first flight. What leaves is taken to be neutral, and the electrons stay in their lowest state that was found. Their total spin is free to change, which a real flight may be too quick for, and would then cost more. There are no vibrations, which would spread the threshold, and no spin–orbit coupling, which would lower it for a heavy open-shell atom. It isn't the ion energy at which sputtering begins, since an ion passes on only part of its energy, and that has to be turned outwards.", "check_against_measurements": "Three thresholds in r²SCAN were checked against electron-beam damage. A threshold's largest part is the energy to free an atom, which was checked by 24 elements' cohesive energies, without zero-point or spin–orbit terms. In r²SCAN those are a mean of 0.36 eV (6%) off, and the differences between elements 0.51 eV (25%), of which 94% have the right sign. The three thresholds meet the marks that were set beforehand, and those differences miss theirs, of 20%. Neither check has a surface of this sort, so it's unchecked.", "slab": "C₉H₃₆O₆₀Si₃₂, over 145 Å². The slab was cut from a glass that the learned potential PET-MAD-S 1.6 quenched from the melt, and that r²SCAN+rVV10 relaxed to zero stress. Its lower part is held, and the cut bonds there are capped with H or OH. That potential chose which silanols to condense, and annealed the top, and r²SCAN+rVV10 then chose among several forms. SiMe₃ took the place of H in half of the silanols. This is one patch of 1.5 nm² of one glass, whose sites differ from each other and from other patches'. It has strained small rings, and hollows about 5 Å deep. Its lattice is r²SCAN+rVV10's, from our DFT code. Its free atoms were relaxed in r²SCAN in VASP, to a largest force of 0.04 eV/Å.", "threshold_in_r²SCAN": {"eV": 10.4, "between_eV": [10.17, 10.73], "found": "as the middle of those two kicks, to within 2.7%", "the_O_leaves_just_above_it_as": "OSi(CH₃)₂"}, "the_kicked_atoms": {"about": "In r²SCAN, before the kick. Bonds are judged by distance, up to 1.25 times the covalent radii's sum, but none is counted between a compound's cations, and only one for an H on a non-metal. Bader's charges scatter by about 0.1 e between like atoms.", "kicked_mass_Da": 16.0, "depth_of_the_O_under_the_highest_atom_Å": 3.42, "bonds_to_the_rest_Å": {"O–Si": [1.62, 1.7]}, "Bader_charges_e": {"the_kicked_O": -1.62, "mean_of_the_atoms_that_hold_it": {"Si": 3.04}}, "the_slab's_gap_on_these_k_points_eV": 5.7}, "frozen_removal_energy": {"about": "The energy to take the kicked atoms far away with every atom frozen, theirs and the slab's, as single points on the r²SCAN structure. The slab and the free atoms are each neutral, and each the lowest that a few starting spins led to. The other methods start from r²SCAN's electronic states, and only rVV10 has long-range dispersion. Nothing relaxes, so it's more than a desorption energy.", "eV": {"r²SCAN": 9.28, "r²SCAN+rVV10": 9.34, "PBEsol": 9.48, "RPBE": 8.53, "HSE06": 9.03}, "the_methods": "agree that it costs energy", "spread_eV": 0.96, "spread_%_of_r²SCAN's": 10.3, "moments_in_r²SCAN_μB": {"free O": 2, "the slab that is left": 0.0}}, "trials_in_r²SCAN": [{"kick_eV": 8.661, "outcome": "the O turned back", "after_fs": 38, "steps_calculated": 29, "highest_rise_Å": 1.51, "drift_of_the_total_energy_%_of_the_kick": 1.2}, {"kick_eV": 9.64, "outcome": "the O turned back", "after_fs": 49, "steps_calculated": 44, "highest_rise_Å": 1.75, "gained_by_changes_of_spin_state_eV": 0.02, "drift_of_the_total_energy_%_of_the_kick": 1.0}, {"kick_eV": 10.17, "outcome": "the O turned back", "after_fs": 82, "steps_calculated": 71, "highest_rise_Å": 1.93, "gained_by_changes_of_spin_state_eV": 0.01, "drift_of_the_total_energy_%_of_the_kick": 1.8}, {"kick_eV": 10.73, "outcome": "OSi(CH₃)₂ leaves", "after_fs": 336, "steps_calculated": 291, "highest_rise_Å": 6.96, "binding_that_remains_eV": 0.02, "spare_eV": 0.83, "gained_by_changes_of_spin_state_eV": 0.03, "drift_of_the_total_energy_%_of_the_kick": 3.6}, {"kick_eV": 11.94, "outcome": "OSi(CH₃)₂ leaves", "after_fs": 290, "steps_calculated": 302, "highest_rise_Å": 6.45, "binding_that_remains_eV": 0.05, "spare_eV": 1.12, "drift_of_the_total_energy_%_of_the_kick": 4.9}, {"kick_eV": 12.6, "outcome": "OSi(CH₃)₂ leaves", "after_fs": 456, "steps_calculated": 557, "highest_rise_Å": 7.05, "binding_that_remains_eV": 0.05, "spare_eV": 0.35, "drift_of_the_total_energy_%_of_the_kick": 4.9}, {"kick_eV": 13.29, "outcome": "OHSi(CH₂)(CH₃)₂ leaves", "after_fs": 432, "steps_calculated": 385, "highest_rise_Å": 7.85, "kinetic_energy_along_the_normal_eV": 0.66, "binding_that_remains_eV": 0.0, "spare_eV": 0.59, "gained_by_changes_of_spin_state_eV": 0.05, "drift_of_the_total_energy_%_of_the_kick": 2.3}], "the_slowest_flight_that_left": {"about": "In r²SCAN, after the kick of 10.73 eV. The rise, the kinetic energy and the pull are along the normal, for the centre of mass of the kicked atoms with any ligands that hung on them, less any that have broken away. Their moment is that within the PAW spheres, which hold only part of it.", "columns": ["fs", "rise_Å", "kinetic_energy_eV", "the_cell's_potential_energy_eV", "pull_back_eV_per_Å", "moment_μB"], "rows": [[4.92, 0.53, 8.29, 2.33, 6.87, 0.0], [10.82, 1.05, 4.77, 5.06, 6.62, 0.0], [18.72, 1.54, 1.94, 7.33, 4.43, 0.46], [33.15, 2.01, 0.36, 8.36, 2.47, 0.65], [121.85, 2.51, 0.28, 7.46, -0.1, 0.0], [149.92, 3.02, 0.29, 7.18, -0.3, 0.0], [175.78, 3.52, 0.35, 6.6, -0.82, 0.0], [196.1, 4.01, 0.54, 6.82, -0.21, 0.0], [214.83, 4.5, 0.54, 6.45, 0.45, 0.0], [231.43, 5.01, 1.33, 5.72, 1.08, 0.0], [253.34, 5.52, 0.27, 7.94, -5.49, 0.0], [282.59, 6.0, 0.03, 6.73, -5.51, 0.0], [315.1, 6.51, 0.4, 6.99, -3.76, 0.0]], "hardest_pull_eV_per_Å": 6.91, "at_a_rise_of_Å": 0.62, "as_OSi(CH₃)₂_comes_clear": {"angle_from_the_normal_deg": 16, "kinetic_energy_of_its_sideways_motion_eV": 0.08, "kinetic_energy_of_its_rotation_and_vibration_eV": 1.38, "kinetic_energy_of_the_slab_eV": 2.01, "largest_move_of_an_atom_of_the_slab_Å": 4.7}}, "least_energy_of_a_particle_that_could_give_the_kick": {"about": "By the kinematics of one elastic head-on collision, from the r²SCAN threshold. They hold only for one direct hit from behind the atom, as by an electron that has crossed a thin foil, and aren't thresholds for a plasma's ions.", "an_ion_eV": {"He": 16.3, "Ne": 10.6, "Ar": 12.8, "Kr": 19.4, "Xe": 27.0}, "an_electron_keV": 71.2}, "tests_of_the_method": {"The frozen removal energy in r²SCAN on a shifted 2×2 mesh": {"eV": 9.28, "difference_eV": 0.0, "difference_%": 0.0}}, "structure": {"about": "In Å, with atoms counted from 0.", "cell": [[12.048, 0.0, 0.0], [-0.184, 12.041, 0.0], [0.0, 0.0, 27.5]], "symbols": ["O", "Si", "Si", "Si", "O", "Si", "O", "O", "O", "O", "O", "O", "O", "O", "O", "O", "Si", "Si", "Si", "Si", "Si", "Si", "O", "Si", "O", "O", "O", "O", "O", "O", "O", "O", "O", "Si", "O", "O", "Si", "O", "O", "O", "Si", "O", "Si", "O", "Si", "Si", "Si", "Si", "O", "O", "O", "Si", "O", "O", "O", "O", "Si", "O", "O", "O", "O", "Si", "O", "O", "O", "O", "Si", "O", "Si", "O", "Si", "Si", "O", "Si", "Si", "O", "O", "O", "Si", "O", "H", "H", "O", "O", "H", "H", "H", "H", "O", "O", "H", "O", "H", "O", "H", "O", "Si", "C", "H", "H", "H", "C", "H", "H", "H", "C", "H", "H", "H", "O", "Si", "C", "H", "H", "H", "C", "H", "H", "H", "C", "H", "H", "H", "O", "Si", "C", "H", "H", "H", "C", "H", "H", "H", "C", "H", "H", "H"], "positions": [[8.161, 3.645, 3.092], [6.606, 3.958, 3.436], [6.571, 8.685, 3.449], [0.771, 0.764, 3.654], [7.192, 10.182, 3.744], [9.444, 3.98, 4.027], [5.076, 8.57, 4.086], [7.549, 7.546, 4.092], [5.941, 2.668, 4.148], [2.237, 0.405, 4.21], [6.488, 5.182, 4.481], [9.145, 0.083, 4.704], [11.695, 0.874, 4.784], [9.067, 5.368, 4.81], [3.884, 10.753, 4.875], [9.703, 2.679, 4.951], [7.654, 6.183, 4.968], [7.948, 10.878, 5.0], [10.2, 1.178, 5.301], [4.285, 9.267, 5.312], [3.005, 4.293, 5.33], [3.326, 0.06, 5.346], [8.806, 9.659, 5.647], [5.364, 2.515, 5.668], [4.468, 1.167, 5.663], [2.974, 5.887, 5.467], [2.968, 8.441, 5.835], [4.383, 3.751, 5.983], [1.806, 3.582, 6.162], [6.863, 11.426, 6.101], [7.329, 6.425, 6.535], [5.329, 9.28, 6.562], [2.308, 11.819, 6.685], [2.832, 7.022, 6.576], [6.534, 2.609, 6.806], [10.338, 1.096, 6.908], [9.202, 9.463, 7.211], [4.128, 7.025, 7.569], [10.677, 10.014, 7.491], [11.737, 3.251, 7.582], [1.306, 3.308, 7.683], [9.01, 7.953, 7.716], [7.097, 11.47, 7.705], [9.04, 3.155, 7.819], [4.963, 8.39, 7.91], [7.667, 7.07, 7.973], [10.458, 2.343, 7.952], [7.597, 2.425, 8.021], [1.396, 6.796, 7.3], [7.928, 0.845, 8.085], [8.172, 10.343, 8.1], [2.01, 0.283, 8.143], [1.971, 1.916, 8.229], [0.325, 11.809, 8.38], [6.407, 7.977, 8.496], [1.709, 4.577, 8.643], [11.401, 10.607, 8.808], [5.852, 11.258, 8.715], [3.968, 9.239, 8.856], [7.955, 6.023, 9.153], [2.766, 11.611, 9.263], [1.172, 6.119, 8.768], [7.075, 2.756, 9.524], [0.22, 9.361, 9.361], [10.735, 1.807, 9.445], [10.307, 11.247, 9.851], [3.362, 10.263, 9.955], [11.721, 6.121, 9.387], [5.955, 11.206, 10.362], [9.729, 7.042, 10.825], [10.294, 0.701, 10.534], [8.304, 6.256, 10.742], [2.268, 9.508, 10.889], [7.331, 1.849, 10.869], [1.142, 8.479, 10.366], [4.566, 10.651, 10.947], [6.239, 0.666, 10.917], [8.762, 1.087, 10.923], [11.256, 6.546, 10.914], [0.111, 7.829, 11.424], [5.891, 4.253, 2.189], [6.495, 8.504, 2.0], [0.771, 2.226, 2.933], [0.269, 11.59, 2.618], [10.634, 4.226, 3.212], [2.94, 4.14, 3.884], [1.397, 2.37, 2.221], [11.44, 11.547, 2.236], [1.944, 7.193, 9.733], [7.14, 10.203, 10.846], [7.972, 10.212, 10.352], [7.147, 7.112, 11.484], [6.997, 8.045, 11.272], [8.572, 4.865, 11.476], [7.928, 4.2, 11.769], [11.531, 5.334, 11.911], [11.861, 4.924, 13.481], [10.252, 4.533, 14.323], [9.594, 5.409, 14.312], [9.726, 3.726, 13.807], [10.402, 4.236, 15.366], [0.949, 3.457, 13.39], [0.497, 2.656, 12.798], [1.891, 3.732, 12.905], [1.186, 3.06, 14.382], [0.66, 6.353, 14.326], [0.023, 7.243, 14.346], [0.91, 6.096, 15.361], [1.589, 6.627, 13.816], [11.191, 0.742, 11.861], [11.102, 11.896, 13.278], [0.847, 11.552, 13.61], [0.961, 11.005, 14.553], [1.299, 10.943, 12.823], [1.61, 0.436, 13.692], [10.526, 0.854, 14.651], [10.505, 0.264, 15.574], [11.077, 1.775, 14.855], [9.494, 1.128, 14.411], [10.132, 10.321, 13.073], [10.539, 9.671, 12.293], [10.142, 9.751, 14.009], [9.082, 10.522, 12.832], [7.06, 2.794, 12.153], [5.643, 3.378, 12.88], [6.197, 4.641, 14.12], [6.657, 5.506, 13.634], [5.338, 5.007, 14.693], [6.917, 4.222, 14.83], [4.629, 4.153, 11.528], [5.223, 4.882, 10.966], [4.252, 3.41, 10.818], [3.766, 4.692, 11.932], [4.768, 1.953, 13.686], [3.874, 2.307, 14.211], [4.45, 1.208, 12.951], [5.407, 1.451, 14.42]], "held_atoms": [0, 1, 2, 3, 4, 5, 6, 7, 8, 9, 10, 11, 12, 13, 14, 15, 16, 17, 18, 19, 21, 22, 26, 29, 31, 32, 80, 81, 82, 83, 84, 85, 86, 87], "kicked_atoms": [123], "direction_of_the_kick": [0, 0, 1], "moves_of_over_0.2_Å_by_the_end_of_the_trial_at_10.73_eV": {"O 34": [-0.1, 0.2, 0.01], "O 41": [-0.03, 0.15, 0.15], "O 43": [-0.05, 0.17, -0.16], "Si 47": [-0.05, 0.2, -0.05], "O 53": [-0.03, 0.15, 0.16], "O 64": [-0.2, 0.06, -0.02], "O 69": [-0.06, -0.16, 0.21], "Si 71": [0.09, -0.36, -0.02], "O 89": [0.07, 0.32, 0.19], "O 91": [-0.14, -0.96, 0.08], "H 92": [-0.65, -1.37, -0.17], "O 93": [0.38, -0.46, -0.35], "H 94": [1.95, 0.09, -0.4], "Si 96": [0.08, 0.19, 0.18], "C 97": [0.14, 0.11, 0.18], "H 98": [0.07, 0.06, 0.22], "H 99": [0.19, 0.07, 0.2], "H 100": [0.18, 0.11, 0.18], "C 101": [0.13, 0.25, 0.48], "H 102": [0.37, 0.23, 0.38], "H 103": [0.23, 0.29, 0.81], "H 104": [-0.21, 0.27, 0.51], "C 105": [-0.07, 0.34, 0.04], "H 106": [-0.1, 0.31, -0.09], "H 107": [-0.15, 0.45, 0.08], "H 108": [-0.04, 0.33, 0.1], "O 109": [0.03, 0.23, -0.01], "H 112": [-0.17, 0.03, 0.12], "H 113": [0.03, 0.14, 0.16], "H 114": [-0.02, 0.07, 0.3], "H 116": [-0.11, 0.21, -0.01], "H 118": [0.02, 0.28, -0.06], "C 119": [0.04, 0.19, -0.12], "H 120": [0.13, 0.18, -0.06], "H 121": [-0.01, 0.21, -0.1], "H 122": [0.06, 0.13, -0.21], "O 123": [-0.21, -0.88, 6.96], "Si 124": [-0.19, -1.03, 5.54], "C 125": [-0.89, -0.92, 3.32], "H 126": [-0.68, -1.65, 2.95], "H 127": [-1.0, -0.91, 2.41], "H 128": [-1.23, 0.35, 3.21], "C 129": [2.52, -1.38, 1.03], "H 130": [0.98, -2.0, 2.13], "H 131": [3.34, 0.26, 1.97], "H 132": [3.74, -2.36, 1.59], "C 133": [-0.23, -1.17, 4.44], "H 134": [0.67, -2.23, 4.75], "H 135": [-0.96, -0.3, 4.87], "H 136": [-0.26, -1.22, 2.98]}}, "run_times": ["r²SCAN relaxation in VASP (137 atoms): 1,265 s on 32 vCPUs (AMD EPYC).", "single point in VASP (r²SCAN), 8 runs (123 to 137 atoms): 62 to 538 s each on 32 vCPUs (AMD EPYC, Intel Xeon).", "single points of a free atom or molecule in VASP, in several spin states (r²SCAN), 5 runs (1 to 14 atoms): 37 to 89 s each on 16 vCPUs (AMD EPYC, Intel Xeon).", "a leg of a r²SCAN trajectory in VASP, 34 runs (137 atoms): 1,520 to 5,131 s each on 32 vCPUs (AMD EPYC, Intel Xeon).", "single points in VASP (r²SCAN, r²SCAN+rVV10, PBEsol, RPBE), 2 runs (136 to 137 atoms): 151 to 171 s each on 32 vCPUs (AMD EPYC).", "single points of a free atom or molecule in VASP, in several spin states (r²SCAN, r²SCAN+rVV10, PBEsol, RPBE) (1 atoms): 45 s on 16 vCPUs (AMD EPYC).", "r²SCAN single point in VASP, with Bader's charges by critic2 (137 atoms): 113 s on 32 vCPUs (AMD EPYC).", "single points in VASP (r²SCAN, HSE06), 2 runs (136 to 137 atoms): 502 to 504 s each on 32 vCPUs (AMD EPYC).", "single points of a free atom or molecule in VASP, in several spin states (r²SCAN, HSE06) (1 atoms): 55 s on 16 vCPUs (AMD EPYC)."]}